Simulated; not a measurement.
{"formula": "Tm2CdS4", "space_group": "Fd-3m", "property": "relaxed structure and ground state", "method": {"name": "SCAN", "program": "VASP 6.6.1", "in_general": "The crystal is relaxed with density functional theory in VASP, a plane-wave PAW code, using SCAN, a meta-GGA functional, with spin. DFT starts from a learned potential's guess (PET-MAD or PET-OMat) where that lies near the starting structure, and from the starting structure too where the guess goes far. A few collinear magnetic orders are tried wherever a moment survives, and the relaxation keeps the starting symmetry unless such an order lowers it. All this is at 0 K, for perfectly ordered crystals, without zero-point energy, spin–orbit coupling, a Hubbard U or long-range dispersion forces. VASP gives the energies, forces and stresses, and our own optimiser moves the atoms and the cell, with the stress corrected for the finite cutoff.", "caveats": ["Tm's empty 4f level may really lie below the conduction band, and narrow the gap.", "Holding 4f in the core can leave false steps in formation energy against La and Lu, which keep it in the valence. We haven't measured them in SCAN. A frozen 4f shell overstates the lanthanides' contraction. In our r²SCAN tests against measured cells, insulators' volumes were typically 2% too large with Pr or Nd and 1 to 2% too small with Dy to Tm, against 0.5% too large with Y, La or Lu.", "Our PAW files hold the 4f electrons of Tm in the core, as those of a trivalent ion, so its 4f moments and levels are left out unless a method treats that shell by name."]}, "notes": ["Tm is calculated as trivalent, with its 4f electrons held in the core, so their moment and levels are left out.", "Holding 4f in the core can leave false steps in formation energy against La and Lu, which keep it in the valence. We haven't measured them in SCAN. A frozen 4f shell overstates the lanthanides' contraction. In our r²SCAN tests against measured cells, insulators' volumes were typically 2% too large with Pr or Nd and 1 to 2% too small with Dy to Tm, against 0.5% too large with Y, La or Lu. Tm's empty 4f level may really lie below the conduction band, and narrow the gap."], "structure": {"origin_choice": 2, "cell": {"a": 11.074}, "sites": [["Tm", "16c", 0, 0, 0], ["Cd", "8b", 0.375, 0.375, 0.375], ["S", "32e", 0.2421, 0.2421, 0.2421]], "relaxed_in": "SCAN", "starting_structure": "a calculated one from the Materials Project", "before_relaxation": {"space_group": "Fd-3m", "origin_choice": 2, "cell": {"a": 11.115}, "sites": [["Tm", "16c", 0, 0, 0], ["Cd", "8b", 0.375, 0.375, 0.375], ["S", "32e", 0.242, 0.242, 0.242]]}}, "values": {"volume_Å3_per_atom": 24.25, "density_g_per_cm3": 5.66, "formation_energy_eV_per_atom": -1.928, "band_gap_eV": 1.55, "least_direct_gap_eV": 1.55, "magnetic_order_without_4f_moments": "none"}, "notes_on_the_results": {"notes": ["Relaxed Tm₂CdS₄: space group Fd-3m, 14 atoms in the primitive cell, 24.25 Å³ per atom, 5.66 g/cm³", "Neighbours: Tm has 6 S at 2.68 Å [TmS₆ octahedron, angles 86 to 94°]. Cd has 4 S at 2.55 Å [CdS₄ tetrahedron]. S has 1 Cd at 2.55 Å and 3 Tm at 2.68 Å. The shortest Tm–Tm distance is 3.92 Å.", "Formation energy: −1.928 eV per atom, from hcp Tm (space group P6_3/mmc, with weak ferromagnetic 5d moments in SCAN), hcp Cd (space group P6_3/mmc) and orthorhombic S₈ (space group Fddd).", "Magnetism: no moments survive from a start with parallel spins. Tm's 4f moment is left out, since its 4f electrons are held in the core.", "Band gap (SCAN): 1.55 eV, direct, at Γ."]}, "run_times": {"this_calculation": ["The learned potential PET-OMat, first guess at the structure, which DFT may not use (14 atoms): 7 s on 4 vCPUs (AMD EPYC).", "VASP, SCAN single point, 2 runs (14 atoms): 3.1 min (16 k-points, spin-polarised, light settings) and 3.8 min (4×4×4 k-mesh) on 4 vCPUs (AMD EPYC).", "The learned potential PET-OMat, finite-difference Hessian to precondition DFT's relaxation (14 atoms): 8 s on 4 vCPUs (AMD EPYC).", "VASP, SCAN relaxation (14 atoms, 16 k-points, 3 steps): 3.0 min on 16 vCPUs (AMD EPYC).", "VASP, SCAN single point with band energies (14 atoms, 3×3×3 k-mesh, bands at 22 k-points): 7.6 min on 4 vCPUs (AMD EPYC).", "Together these used 1.8 vCPU-hours."]}}